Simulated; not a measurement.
{"formula": "Ba2MnSe3", "space_group": "Pnma", "property": "lattice thermal conductivity", "of": {"temperature_K": 600}, "method": {"name": "the phonons' Boltzmann equation with three-phonon, four-phonon and isotope scattering but none by spins, and wave-like tunnelling between branches, on forces from r²SCAN+rVV10", "program": "The DFT code, phono3py 4.13 and FourPhonon 1.3, with our own scripts for the force constants", "known_error": "In our test of r²SCAN near 300 K on 44 crystals that are bonded in three dimensions, it lay typically 13% above single crystals' measured values and 50% above polycrystals', and one in ten was off by a factor of 2. None of those was a metal or a magnet, or held hydrogen."}, "notes": ["The conductivity is a mean over directions, for the perfect lattice as it is at 0 K, whether or not that survives to this temperature.", "The force constants were fitted to the forces in 30 randomly displaced supercells, with Born charges found by perturbation theory with PBEsol+U, on the crystal as relaxed in that, with a U of 3.9 eV on Mn.", "The strongest bonds set the cubic forces' share, which says little of a loosely held atom.", "The carriers' medians are weighted by the heat that each mode carries, and that of the free path needn't be the product of the other two. These medians follow whichever modes still carry the heat, so more scattering can raise them.", "Branches are counted from the lowest at each wavevector.", "The phonons' mesh has 273 wavevectors, and a listed mode's share of the heat is that of all its equivalent wavevectors together. The modes nearest Γ also stand for the longer waves that the mesh misses, so their shares, and those of the lowest frequencies, depend on the mesh.", "Tunnelling between branches is in the conductivity, and is left out of the shares of the heat and of the medians.", "The grains' walls are taken to scatter every phonon. The values by axis within one grain have the bulk crystal's tunnelling.", "An element's sites are numbered in the order in which the structure lists them.", "The heat capacity and the diffusivity too are the vibrations' alone.", "Wavevectors q are in the reciprocal axes of the conventional cell.", "The remaining notes are on the crystal's structure and ground state.", "Without a U, the gap in r²SCAN+rVV10 of a compound with moments on an open d shell can be several times too narrow.", "r²SCAN+rVV10 can choose the wrong magnetic order, or give one to a crystal that really has none."], "structure": {"cell": {"a": 9.117, "b": 4.46, "c": 17.721}, "sites": [["Ba", "4c", 0.0813, 0.25, 0.2129], ["Ba", "4c", 0.2436, 0.25, 0.9568], ["Mn", "4c", 0.1278, 0.25, 0.6336], ["Se", "4c", -0.0016, 0.25, 0.3996], ["Se", "4c", 0.1827, 0.25, 0.7731], ["Se", "4c", 0.3757, 0.25, 0.572]], "relaxed_in": "r²SCAN+rVV10", "starting_structure": "a measured one from the Crystallography Open Database"}, "values": {"conductivity_W_per_m_K": 0.98, "conductivity_by_axis_W_per_m_K": {"a": 0.85, "b": 1.3, "c": 0.77}, "isotopically_pure_conductivity_W_per_m_K": 0.99, "conductivity_in_100_nm_grains_W_per_m_K": 0.85, "conductivity_by_axis_within_one_100_nm_grain_W_per_m_K": {"a": 0.73, "b": 1.2, "c": 0.65}, "frequency_below_which_heat_is_carried_in_100_nm_grains_cm-1": {"50%": 43, "90%": 95}, "percent_of_heat_by_the_lowest_three_branches_in_100_nm_grains": 45, "lattice_thermal_diffusivity_mm2_per_s": 0.72, "isochoric_heat_capacity_MJ_per_m3_K": 1.37, "heat_carriers": {"median_free_path_nm": 11, "median_speed_km_per_s": 1.8, "median_lifetime_ps": 6.1, "percent_of_heat_capacity_that_carries_half_the_heat": 1.4}, "frequency_below_which_heat_is_carried_cm-1": {"50%": 37, "90%": 88}, "percent_of_heat_by_frequency_cm-1": {"0 to 20": 17, "20 to 40": 36, "40 to 60": 23, "60 to 80": 12, "80 to 100": 5, "100 to 120": 2, "over 120": 5}, "percent_of_heat_by_branch": {"1": 20, "2": 16, "3": 15, "4": 5, "5": 11, "6": 3, "7 to 72": 30}, "modes_that_carry_the_most_heat": [{"branch": 3, "at": "q = (0, 1/13, 0)", "equivalent_wavevectors": 2, "frequency_cm-1": 21, "speed_km_per_s": 3.7, "lifetime_ps": 24, "percent_of_heat": 3.1}, {"branch": 5, "at": "q = (1/7, 1/13, 1/3)", "equivalent_wavevectors": 8, "frequency_cm-1": 37, "speed_km_per_s": 3.4, "lifetime_ps": 6.5, "percent_of_heat": 2.3}, {"branch": 5, "at": "q = (1/7, 0, 1/3)", "equivalent_wavevectors": 4, "frequency_cm-1": 30, "speed_km_per_s": 3.5, "lifetime_ps": 10, "percent_of_heat": 2.1}, {"branch": 3, "at": "q = (0, 0, 1/3)", "equivalent_wavevectors": 2, "frequency_cm-1": 23, "speed_km_per_s": 3.6, "lifetime_ps": 13, "percent_of_heat": 1.9}, {"branch": 3, "at": "q = (1/7, 0, 0)", "equivalent_wavevectors": 2, "frequency_cm-1": 18, "speed_km_per_s": 3.4, "lifetime_ps": 20, "percent_of_heat": 1.9}, {"branch": 1, "at": "q = (1/7, 1/13, 0)", "equivalent_wavevectors": 4, "frequency_cm-1": 14, "speed_km_per_s": 1.8, "lifetime_ps": 35, "percent_of_heat": 1.8}, {"branch": 3, "at": "q = (1/7, 1/13, 0)", "equivalent_wavevectors": 4, "frequency_cm-1": 30, "speed_km_per_s": 3.7, "lifetime_ps": 8.5, "percent_of_heat": 1.8}, {"branch": 1, "at": "q = (1/7, 1/13, 1/3)", "equivalent_wavevectors": 8, "frequency_cm-1": 20, "speed_km_per_s": 2.0, "lifetime_ps": 15, "percent_of_heat": 1.8}], "heat_capacity_weighted_anharmonic_linewidth_percent_of_frequency": 3.1, "that_linewidth_without_four_phonon_scattering_percent": 2.0, "cubic_forces_at_classical_thermal_displacements_percent_of_harmonic": 30, "four_phonon_percent_of_heat_carrying_phonons_scattering": 12, "tunnelling_percent_of_conductivity": 18}, "ground_state": {"method": "r²SCAN+rVV10", "program": "dft", "energy_above_hull_meV_per_atom": 0, "magnetic_order": "antiferromagnetic"}, "notes_on_the_results": {"notes": ["The forces are those of the antiferromagnetic state that was calculated, at 0 K. Its spins then have less symmetry than the crystal, so the fit averages the force constants over their domains, and misses the harmonic forces by 0.3%. Heat that the spins carry is left out, and so is their scattering of phonons. That scattering would lower the lattice's part, above all where the spins are disordered. In our test at 300 K, MnF₂, MnO and MnTe, and NiO and Fe₂O₃ with a U, came out at 0.7 to 1.4 times their measured conductivities, but Cr₂O₃ at 3.4 times.", "The conductivity would be 14% higher without four-phonon scattering, and 1% lower in the relaxation-time approximation.", "Our own correction for the longest sound waves, which phono3py's mesh samples poorly, gives 10% of the conductivity.", "Tunnelling isn't calculated again for the mean values without four-phonon scattering, with one isotope of each element and in grains, but is held at 0.17 W/(m K).", "By the fitted force constants, the lowest optical mode at Γ is 34 cm⁻¹, moving the atoms mostly along a, with 57% of its kinetic energy on Ba (48% on Ba1) and 37% on Se (27% on Se2); and the lowest mode of the waves that double the cell, at q = (0, 0, 1/2), is 20 cm⁻¹, moving the atoms mostly along b, with 49% of its kinetic energy on Ba (25% on Ba2 and 24% on Ba1) and 41% on Se (14% on Se3 and 14% on Se2). Under 40 cm⁻¹ the fit can be off by tens of cm⁻¹, and can hide a weak instability.", "A separate calculation of its harmonic spectrum, by frozen waves, found no imaginary mode at its own wavevectors."]}, "run_times": {"this_property": ["Drawing of randomly displaced supercells: 3 s on 4 vCPUs (Intel Xeon).", "r²SCAN+rVV10 single point, 32 runs (spin-polarised): from 83 s (144 atoms, 2 k-points) to 5.8 min (240 atoms, 2 k-points) on 16 vCPUs (AMD EPYC), summing to 98 min.", "r²SCAN+rVV10 single point, out of memory, 2 runs (240 atoms, 2×2×2 k-mesh, spin-polarised): 12 to 16 s each on 16 vCPUs (AMD EPYC).", "PBEsol+U single point, 2 runs (48 atoms, spin-polarised): 29 s (8 k-points) and 43 s (36 k-points) on 16 vCPUs (AMD EPYC).", "PBEsol+U relaxation (48 atoms, 8 k-points, spin-polarised, 5 steps): 44 s on 16 vCPUs (AMD EPYC).", "PBEsol+U single point with band energies, 2 runs (48 atoms, 36 k-points, spin-polarised): 64 s (bands at 5 k-points) and 2.5 min (bands at 34 k-points) on 16 vCPUs (AMD EPYC).", "PBEsol+U DFPT permittivity and Born charges with their ground state (48 atoms, 12 k-points, 72-point k-mesh for the field's response in a reduced basis, spin-polarised): 24 min on 32 vCPUs (AMD EPYC).", "phono3py and FourPhonon, phonon Boltzmann transport with three-phonon scattering and randomly sampled four-phonon processes, after a fit of force constants to given forces (24 atoms, 273 three-phonon q-points): 4.7 min on 16 vCPUs (Intel Xeon).", "Together these used 42 vCPU-hours."]}}